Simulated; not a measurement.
{"formula": "Ba2Co2Ge2N", "space_group": "P-1", "property": "altermagnetism and spin splitting", "method": {"name": "r²SCAN", "program": "dft", "known_error": "Its classing of a given order agreed with a second analysis for all 137 antiferromagnets in our tests, so it is as sure as the calculated order and structure."}, "notes": ["These values belong to the calculated collinear order, which may well not be the real one, and another order would have others.", "The remaining notes are on the crystal's structure and ground state.", "r²SCAN can give a metal moments that are too large, or that the real one lacks, and can choose the wrong order.", "r²SCAN puts the magnetic metals Cr, Fe and Co too low in energy beside many of their compounds, so this crystal's energy above the hull may be too high."], "caution": "The crystal's structure or ground state is in some doubt; see the notes after the results.", "structure": {"cell": {"a": 4.196, "b": 6.125, "c": 6.518, "alpha": 99.55, "beta": 106.56, "gamma": 104.52}, "sites": [["Ba", "2i", 0.2568, 0.8052, 0.6843], ["Co", "2i", 0.0483, 0.2645, 0.9324], ["Ge", "2i", 0.4487, 0.6177, 0.1864], ["N", "1a", 0, 0, 0]], "relaxed_in": "r²SCAN", "starting_structure": "a calculated one from the Alexandria database"}, "values": {"is_altermagnet": false, "largest_spin_moment_within_a_sphere_μB": 0.87}, "ground_state": {"method": "r²SCAN", "program": "dft", "energy_above_hull_meV_per_atom": 15, "magnetic_order": "antiferromagnetic"}, "notes_on_the_results": {"notes": ["In the calculated order, spins are parallel out to 3.04 Å, and opposed in all of the Co–Co pairs at 3.45 Å and in all at 3.90 Å. The real crystal's pattern can be another.", "It isn't an altermagnet, since a translation takes one spin's atoms to the other's, which makes the two spins' bands the same at every k-point. None of the orders that were searched is one.", "The remaining notes are on the crystal's structure and ground state.", "The crystal's relaxation began in space group C2/m with 7 atoms in the primitive cell, and didn't keep that symmetry.", "Against the structure on which the magnetic orders were first compared, the lowest one's relaxation strains the crystal by up to 7.0% and shifts atoms by up to 0.23 Å."]}}